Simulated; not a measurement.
{"formula": "C20H14N2O2", "space_group": "P-1", "property": "point defect", "of": {"defect": "N vacancy", "site_is_one_of": [["N", "2i", 0.1132, 0.805, 0.5981], ["N", "2i", 0.2521, 0.3814, 0.3771]]}, "method": {"name": "r²SCAN+rVV10 supercell at one k-point, searched from several starting structures in PBEsol, corrected for its size, and set against HSE06's band edges", "program": "VASP 6.6.1, with our DFT code for the band edges and the permittivity, and pydefect 0.10.1 for the correction", "known_error": "Seven anion vacancies' levels were 0.6 eV from measured ones on average; formation energies were 0.5 eV off for Schottky and Frenkel pairs, nearly all in halides, and a like calculation of neutral oxygen vacancies was 0.8 eV off."}, "notes": ["Charges from +3 to −1 were calculated, in a supercell of 152 atoms whose images lie 9.7 Å apart. There, at one mean-value k-point, away from Γ, VASP relaxed 15 defect structures with PBEsol, and then, with r²SCAN+rVV10, the best at each charge that the defect held. A relaxation stops, often at its first step in the second functional, once it is predicted to gain under 4 meV more in the first or 8 meV in the second, and that gain is counted. One that runs out of steps may have up to 50 meV left. The size correction (after Kumagai and Oba) uses a static permittivity of 2.7 to 4.7 by axis.", "Only the nearest neighbours are listed, so longer bonds may be left out."], "caution": "Some of these results are doubtful; see the notes after them.", "structure": {"cell": {"a": 5.79, "b": 8.641, "c": 14.872, "alpha": 74.18, "beta": 80.84, "gamma": 81.81}, "sites": [["C", "2i", 0.0065, 0.2433, 0.3173], ["C", "2i", 0.0254, 0.8387, 0.7533], ["C", "2i", 0.0552, 0.7647, 0.5233], ["C", "2i", 0.0635, 0.0219, 0.8786], ["C", "2i", 0.0952, 0.2975, 0.6312], ["C", "2i", 0.1114, 0.778, 0.358], ["C", "2i", 0.1157, 0.505, 0.1361], ["C", "2i", 0.1424, 0.0494, 0.1144], ["C", "2i", 0.148, 0.3171, 0.465], ["C", "2i", 0.1588, 0.1403, 0.1761], ["C", "2i", 0.173, 0.361, 0.3027], ["C", "2i", 0.1853, 0.8109, 0.4336], ["C", "2i", 0.1838, 0.6095, 0.0504], ["C", "2i", 0.2246, 0.3434, 0.5443], ["C", "2i", 0.2288, 0.9181, 0.7445], ["C", "2i", 0.251, 0.4678, 0.2112], ["C", "2i", 0.2479, 1.005, 0.8093], ["C", "2i", 0.3926, 0.6803, 0.0374], ["C", "2i", 0.4557, 0.548, 0.1982], ["C", "2i", 0.4736, 0.3493, 0.8894], ["H", "2i", 0.0478, 0.5481, 0.8533], ["H", "2i", 0.0757, 0.095, 0.9261], ["H", "2i", 0.0748, 0.6371, -0.0059], ["H", "2i", 0.1509, 0.3216, 0.6918], ["H", "2i", 0.2103, 0.8127, 0.2886], ["H", "2i", 0.2901, 0.0308, 0.0623], ["H", "2i", 0.3198, 0.1931, 0.1723], ["H", "2i", 0.3393, 0.8742, 0.4252], ["H", "2i", 0.3132, 0.293, 0.8974], ["H", "2i", 0.3393, 0.8782, 0.6265], ["H", "2i", 0.3814, 0.4043, 0.5348], ["H", "2i", 0.4048, 0.0656, 0.8002], ["H", "2i", 0.4481, 0.7608, 0.9699], ["H", "2i", 0.5105, 0.5276, 0.6731], ["O", "2i", 0.4129, 0.4714, 0.7319], ["O", "2i", 0.4048, 0.9165, 0.674], ["N", "2i", 0.1132, 0.805, 0.5981], ["N", "2i", 0.2521, 0.3814, 0.3771]], "relaxed_in": "r²SCAN+rVV10", "starting_structure": "a measured one from the Crystallography Open Database"}, "values": {"stable_charges": null, "transition_levels": null, "formation_energy_with_fermi_level_at_valence_band_top_eV": null, "formation_energy_with_fermi_level_in_mid_gap_eV": null}, "ground_state": {"method": "r²SCAN+rVV10", "program": "our DFT code", "energy_above_hull_meV_per_atom": 206, "magnetic_order": "none"}, "notes_on_the_results": {"notes": ["The band edges are HSE06's, by our DFT code, 2.6 eV apart. Aligned by the mean electrostatic potential, HSE06's valence-band top lies 0.30 eV below r²SCAN+rVV10's, and its conduction-band bottom 0.35 eV above r²SCAN+rVV10's, whose gap is 1.97 eV with the supercell's settings. Unless it is said below, a deep level stays put while those edges move, so its depth changes by that edge's shift.", "The defect's levels aren't settled, since at a charge of −1 a run didn't finish or didn't settle.", "The study goes on without counting those runs of the defect, so none of the numbers below is settled. The perfect crystal itself may gain by the distortion that one of the defect's states sets off. As the Fermi level rises through the gap, the defect's charge goes from +1 to 0, then −1. (+1/0) lies 0.08 eV above the valence-band top and 2.53 eV below the conduction-band bottom. (0/−1) lies 1.62 eV above the valence-band top and 0.99 eV below the conduction-band bottom.", "At a charge of +1, one H atom nearby moves 2.1 Å, and then has 1 C at 1.08 Å, while 2 other H atoms move 1.7 to 1.9 Å, and two C have formed a bond of 1.41 Å. At a charge of 0, with one unpaired electron and 31% of the atoms' spin on two C, one H atom nearby moves 2.1 Å towards the site, and then has 1 C at 1.08 Å, while 2 other H atoms move 1.7 to 1.9 Å, and two C have formed a bond of 1.43 Å. At a charge of −1, one H atom nearby moves 2.3 Å towards the site, and then has 1 C at 1.08 Å, while 3 other H atoms move 1.2 to 2.1 Å, and two C have formed a bond of 1.44 Å.", "Formation energy, not settled: 0.53 eV with the Fermi level in mid-gap (0.46 eV at the valence-band top and −0.45 eV at the conduction-band bottom), with a chemical potential, counted from the element at 0 K, of −0.56 eV for N, in equilibrium with elemental C, solid CH₄ from the Materials Project, solid NH₃·H₂O and solid H₂O from the Materials Project. By these energies the crystal can't form from H₂, N₂ and O₂ at 1000 K and 1 bar (−0.71 eV for H, −1.03 eV for N and −1.10 eV for O), so, of the growths that its competing phases allow, the one that needs the least of those gases is taken, whether or not it is the best. Where the energy is below zero, the defect would form until it had moved the Fermi level. These energies put the crystal 206 meV per atom above its competing phases of other formulas, so it is taken as level with them, which narrows the chemical potentials' range or fixes them.", "At a charge of −1 the defect can capture a hole from the valence-band top, which frees 1.62 eV. Its luminescence isn't settled, since its levels aren't, so these numbers are only for information. The atoms then move, by 3.4 amu^½ Å in mass-weighted distance, and give 0.12 eV to phonons, so the emission peaks at 1.50 eV. Of that relaxation, 0.04 eV is the correction for the cell's size, mostly for the ions' polarisation beyond it. The motion and its forces are only those within the cell. By the forces that set off that motion, the phonons' mean energy is 160 meV, and so the Huang–Rhys factor is 0.8. That makes the band 0.33 eV wide at half its height in the cold, and 0.33 eV at 300 K. The two states' parabolas cross 4.6 eV up, which is the classical barrier to capture without light. Any error in HSE06's gap passes into these energies.", "At a charge of −1 at least one starting structure didn't settle, or rearranged the whole cell, and is left out. It didn't settle on every site, so a lower one may have been missed. (+1/0) lies inside r²SCAN+rVV10's own valence band, and is in the gap only if it really stays put while that edge moves to HSE06's.", "The remaining notes are on the crystal's structure and ground state.", "In our tests on crystals of molecules, so narrow a gap in r²SCAN+rVV10 was typically 25 to 40% narrower than HSE06's, which may itself be too narrow."]}, "run_times": {"this_property": ["Our DFT code, r²SCAN single point, 2 runs (76 atoms): 13 s (18 k-points) and 25 s (64 k-points) on 16 vCPUs (Intel Xeon).", "Our DFT code, r²SCAN single point with band energies, 3 runs (76 atoms): from 19 s (30 k-points, bands at 4 k-points) to 38 s (18 k-points, bands at 70 k-points) on 16 vCPUs (Intel Xeon), summing to 79 s.", "Our DFT code, HSE06 single point with band energies (76 atoms, 18 k-points, bands at 4 k-points): 6.3 min on 32 vCPUs (Intel Xeon).", "Our DFT code, r²SCAN DFPT Γ-point phonons, permittivity and Born charges with their ground state (76 atoms, 24 k-points, further k-points of its own for the field's response): 4.9 min on 16 vCPUs (Intel Xeon).", "pydefect, finite-size charge corrections, 18 runs: 2 to 4 s each on 4 vCPUs, summing to 43 s.", "Its runs, timed or not, include those on the perfect crystal, and any on an element, but not those behind its hull of competing phases."]}}